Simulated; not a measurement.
{"formula": "Cs2CuNbSe4", "space_group": "Fddd", "property": "relaxed structure and ground state", "method": {"name": "rev-vdW-DF2", "program": "VASP 6.6.1", "in_general": "The crystal is relaxed with density functional theory in VASP, a plane-wave PAW code, using rev-vdW-DF2, a nonlocal van der Waals functional, with spin. DFT starts from a learned potential's guess (PET-MAD or PET-OMat) where that lies near the starting structure, and from the starting structure too where the guess goes far. A few collinear magnetic orders are tried wherever a moment survives, and the relaxation keeps the starting symmetry unless such an order lowers it. All this is at 0 K, for perfectly ordered crystals, without zero-point energy, spin–orbit coupling or a Hubbard U. VASP gives the energies, forces and stresses, and our own optimiser moves the atoms and the cell, with the stress corrected for the finite cutoff."}, "values": {"volume_Å3_per_atom": 32.97, "density_g_per_cm3": 4.65, "formation_energy_eV_per_atom": -0.997, "band_gap_eV": 1.65, "least_direct_gap_eV": 1.99, "magnetic_order": "none"}, "structure": {"origin_choice": 2, "cell": {"a": 5.79, "b": 14.446, "c": 25.225}, "sites": [["Cs", "16g", 0.125, 0.125, 0.446], ["Cu", "8a", 0.125, 0.125, 0.125], ["Nb", "8b", 0.125, 0.125, 0.625], ["Se", "32h", 0.1207, 0.2787, 0.9301]], "relaxed_in": "rev-vdW-DF2", "starting_structure": "a measured one from the Crystallography Open Database", "before_relaxation": {"space_group": "Fddd", "origin_choice": 2, "cell": {"a": 5.804, "b": 14.486, "c": 25.418}, "sites": [["Cs", "16g", 0.125, 0.125, 0.4469], ["Cu", "8a", 0.125, 0.125, 0.125], ["Nb", "8b", 0.125, 0.125, 0.625], ["Se", "32h", 0.1181, 0.2796, 0.9292]]}}, "measured": ["Measured at 293 K: a = 5.804 Å, b = 14.486 Å and c = 25.418 Å (Rumpf et al., European Journal of Solid State and Inorganic Chemistry 34, 1187, 1997; COD 4030903). The relaxed volume is 1.3% smaller. In the measured cell, the relaxed fractional coordinates put every atom within 0.03 Å of its measured place."], "notes_on_the_results": {"notes": ["Relaxed Cs₂CuNbSe₄: space group Fddd, 16 atoms in the primitive cell, 32.97 Å³ per atom, 4.65 g/cm³", "Neighbours: Cs has 8 Se at 3.65 to 3.88 Å. Cu has 4 Se at 2.46 Å and 2 Nb at 2.90 Å [CuSe₄ tetrahedron]. Nb has 4 Se at 2.43 Å and 2 Cu at 2.90 Å [NbSe₄ tetrahedron]. Se has 1 Nb at 2.43 Å, 1 Cu at 2.46 Å (Nb–Se–Cu 73°) and 4 Cs at 3.65 to 3.88 Å.", "Formation energy: −0.997 eV per atom, from bcc Cs (space group Im-3m), fcc Cu (space group Fm-3m), bcc Nb (space group Im-3m) and trigonal Se (space group P3_121).", "Magnetism: no moments survive from a start with parallel spins.", "Band gap (rev-vdW-DF2): 1.65 eV, indirect, from a point near k = (0.6, 0, 0) to Γ. The least direct gap is 1.99 eV, at a point near k = (0.55, 0, 0). Here k is in the reciprocal axes of the conventional cell."]}, "run_times": {"this_calculation": ["VASP, rev-vdW-DF2 single point, 2 runs (16 atoms): 1.7 min (40 k-points) and 3.2 min (15 k-points, spin-polarised, light settings) on 32 vCPUs (AMD EPYC).", "The learned potential PET-OMat, finite-difference Hessian to precondition DFT's relaxation (16 atoms): 12 s on 4 vCPUs (AMD EPYC).", "VASP, rev-vdW-DF2 relaxation (16 atoms, 15 k-points, 4 steps): 4.5 min on 32 vCPUs (Intel Xeon).", "VASP, rev-vdW-DF2 single point with band energies (16 atoms, 20 k-points, bands at 87 k-points): 3.9 min on 32 vCPUs (AMD EPYC).", "Together these used 7.1 vCPU-hours."]}}